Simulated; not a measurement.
{"formula": "YPd3O6", "space_group": "Cmmm", "property": "relaxed structure and formation energy", "method": {"name": "r²SCAN", "program": "dft", "known_error": "On oxides and halides in our tests, it missed measured formation enthalpies by 0.07 eV per atom and volumes by 1% on average. Its competing phases and elements may have used any of our builds. Put on one zero, their energies agreed within 0.13 meV per atom in nine of ten, but about one magnetic run in fifty ended in another state."}, "notes": ["A learned potential took the relaxation's first steps, and DFT finished it. No distortion of lower symmetry was looked for, except any that an order of spins or orbitals brings, so the crystal may be unstable against one.", "The hull is built from a list of measured and predicted phases of these elements, in the same method. Most of those were relaxed by a learned potential and then loosely by DFT, which in a few left the potential's cell as it was.", "In our tests the cohesive energies of 22 transition metals missed by 0.4 eV per atom on average, and a compound carries its elements' errors in proportion.", "The states at the Fermi level are averaged over about 0.1 eV.", "A label such as Pd1 counts that element's sites, in the structure's order.", "The formation energy is relative to hcp Y (ferromagnetic in r²SCAN, unlike the real metal; the moments lower that metal by about 40 meV per Y atom), fcc Pd (ferromagnetic in r²SCAN, unlike the real metal; the moments lower that metal by about 10 meV per Pd atom) and O₂ molecules.", "Our list of phases has no other structure of this formula, so none was compared.", "Without a U, r²SCAN can turn an insulating oxide or halide with moments into a metal.", "r²SCAN can give a metal moments that are too large, or that the real one lacks, and can choose the wrong order."], "values": {"formation_energy_eV_per_atom": -1.383, "energy_above_hull_meV_per_atom": 42, "cohesive_energy_eV_per_atom": 4.73, "band_gap_eV": 0.0, "states_at_fermi_level_per_eV_per_atom": 0.17, "unenhanced_sommerfeld_coefficient_mJ_per_K2_per_mol_of_atoms": 0.4, "density_g_per_cm3": 6.97, "volume_Å3_per_atom": 12.02, "magnetic_order": "antiferromagnetic", "kind_of_order_is_decided_in_this_method": true, "net_moment_μB_per_formula_unit": 0.0, "dimensions_of_bonding": 3, "is_polar": false, "nearest_neighbours_Å": {"Pd–O": 1.97, "Y–O": 2.29}, "neighbours": {"Y": "8 O (4 at 2.29 and 4 at 2.43 Å) [YO₈ cube]", "Pd1": "4 O at 1.97 Å [PdO₄ square, angles 83 to 97°]", "Pd2": "6 O (2 at 2.01 and 4 at 2.10 Å) [PdO₆ octahedron, angles 72 to 108°]", "O1": "2 Pd at 2.01 Å (122° apart) and 2 Y at 2.29 Å", "O2": "3 Pd (1 at 1.97 and 2 at 2.10 Å) and 1 Y at 2.43 Å"}, "shortest_distances_of_other_pairs_Å": {"Y–Y": 3.39, "Pd–Pd": 3.39, "Y–Pd": 3.51}, "lowest_mixture_of_other_formulas": [{"formula": "Y2Pd2O7", "space_group": "Fd-3m", "share_of_atoms": 0.55, "formation_energy_eV_per_atom": -2.147, "structure_is_from": "Alexandria"}, {"formula": "Pd2O3", "space_group": "Cmmm", "share_of_atoms": 0.25, "formation_energy_eV_per_atom": -0.51, "structure_is_from": "OQMD"}, {"formula": "PdO", "space_group": "P4_2/mmc", "share_of_atoms": 0.2, "formation_energy_eV_per_atom": -0.586, "structure_is_from": "the Materials Project"}], "energy_above_that_mixture_meV_per_atom": 42}, "structure": {"cell": {"a": 7.048, "b": 10.047, "c": 3.395}, "sites": [["Y", "2a", 0, 0, 0], ["Pd", "2b", 0.5, 0, 0], ["Pd", "4f", 0.25, 0.25, 0.5], ["O", "4j", 0, 0.1537, 0.5], ["O", "8p", 0.2092, 0.3702, 0]], "relaxed_in": "r²SCAN", "before_relaxation": {"source": "a calculated one from the Alexandria database", "space_group": "Cmmm", "cell": {"a": 7.132, "b": 10.14, "c": 3.463}, "sites": [["Y", "2a", 0, 0, 0], ["Pd", "2b", 0.5, 0, 0], ["Pd", "4f", 0.25, 0.25, 0.5], ["O", "4j", 0, 0.1517, 0.5], ["O", "8p", 0.2101, 0.3703, 0]]}}, "notes_on_the_results": {"notes": ["Through its 8 O, Y shares edges with 2 Y and 10 Pd. Through its 4 O, Pd1 shares edges with 2 Y, and corners with 8 Pd (Pd–O–Pd 119°). Through its 6 O, Pd2 shares edges with 4 Y and 2 Pd, and corners with 6 Pd (Pd–O–Pd 119 to 122°).", "The relaxed crystal is itself among the listed phases, one from Alexandria.", "Its electrons could fill whole bands, but these overlap the next by at least 1.06 eV."]}, "run_times": {"relaxation_and_ground_state": ["The learned potential PET-MAD, first guess at the structure, which DFT may not use (10 atoms): 14 s on 4 vCPUs (AMD EPYC).", "r²SCAN single point, 7 runs (10 atoms): from 9 s (240 k-points, light settings) to 20 s (240 k-points, spin-polarised, light settings) on 4 vCPUs (AMD EPYC), summing to 1.7 min.", "r²SCAN single point, 9 runs (spin-polarised): from 10 s (20 atoms, 5×5×5 k-mesh, light settings) to 30 s (20 atoms, 396 k-points) on 16 vCPUs (AMD EPYC), summing to 2.8 min.", "r²SCAN relaxation, 2 runs (spin-polarised): 13 s (10 atoms, 324 k-points, 5 steps) and 48 s (20 atoms, 396 k-points, 4 steps) on 16 vCPUs (AMD EPYC).", "r²SCAN single point with band energies (20 atoms, 396 k-points, bands at 198 k-points, spin-polarised): 45 s on 16 vCPUs (AMD EPYC).", "Together these used 80 vCPU-minutes."]}}